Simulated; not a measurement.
{"formula": "Sm2CoMnO6", "space_group": "P2_1/c", "property": "orbital make-up of the electronic states", "method": {"name": "r²SCAN+U (U = 2.3 eV on Co and 1.7 eV on Mn), with Löwdin's projections of the states", "program": "our DFT code", "known_error": "In our tests on eleven compounds of Cr to Ni, VASP's U, which acts on other orbitals than our DFT code's, gave the d states 1 to 9 points more of the valence edge, in one made the lowest empty state another band's, and moved the d states' centre up by up to 0.4 eV and the anion's p down by up to 0.6 in the five where those were compared, while another choice of orbitals often changes a share by 10 to 60% of itself."}, "notes": ["Our DFT code projects the states on free atoms' orbitals, made orthogonal by Löwdin's method, and our own script averages over energy, so counts and shares are approximate.", "A shell's centre is the mean energy of the middle 80% of its filled states, over all its element's atoms, and its marks are the means around their 10% and 90% points. Its count includes its share of the bonds, so a formally empty shell has one too.", "What a shell has below the lowest energy that is counted, as in the 2s bands of N, O and F, is left out, so its count can be short.", "Energies are from the valence-band top, and states are counted down to −12 eV. A shell may have gaps between its marks, so its centre is a mean and needn't be a level. Weight in a distant band can pull a mark far out, and the centre too.", "The U lowers the filled states of the shell that it acts on and raises the empty ones, so these figures depend on its size.", "The shares of the highest filled and the lowest empty state are means over any states that are degenerate with them. Those within 0.3 eV can differ, since a flatter band nearby can outweigh that state.", "The rest of the states lies in shells that aren't named, such as most elements' outer s, or in no orbital, as between the atoms. Most metals' empty p shells aren't projected on, so their neighbours' counts and shares take in part of that weight.", "The d shell of Sm is wide enough to take in part of the neighbours' states, so its weight in the filled states can be too high.", "The remaining notes are on the crystal's structure and ground state.", "Sm is calculated as trivalent, with its 4f electrons held in the core, so their moment and levels are left out. Its PAW file is pslibrary's, regenerated with an added f projector that was set by agreement with VASP.", "Sm's empty 4f level may really lie below the conduction band, and narrow the gap.", "In our tests on oxides, the gap in r²SCAN with a U missed measured ones by 0.5 eV on average, and was about as often too wide as too narrow.", "r²SCAN+U can choose the wrong magnetic order, or give one to a crystal that really has none."], "caution": "The crystal's structure or ground state is in some doubt; see the notes after the results.", "structure": {"cell": {"a": 5.343, "b": 5.582, "c": 9.304, "beta": 124.99}, "sites": [["Sm", "4e", 0.2339, 0.0622, 0.7495], ["Co", "2a", 0, 0, 0], ["Mn", "2d", 0.5, 0, 0.5], ["O", "4e", 0.1655, 0.1932, 0.4539], ["O", "4e", 0.2601, 0.7146, 0.4497], ["O", "4e", 0.3516, 0.0264, 0.2591]], "relaxed_in": "r²SCAN+U (U = 2.3 eV on Co and 1.7 eV on Mn)", "starting_structure": "a calculated one from the Materials Project"}, "values": {"filled_shells": {"Sm 5d": {"electrons_per_atom": 1.2, "centre_eV": -3.45, "lower_mark_eV": -5.5, "upper_mark_eV": -1.6}, "Co 3d": {"electrons_per_atom": 7.1, "centre_eV": -2.74, "lower_mark_eV": -5.4, "upper_mark_eV": -0.3}, "Mn 3d": {"electrons_per_atom": 4.8, "centre_eV": -4.23, "lower_mark_eV": -5.9, "upper_mark_eV": -1.4}, "O 2p": {"electrons_per_atom": 5.0, "centre_eV": -2.94, "lower_mark_eV": -5.3, "upper_mark_eV": -1.1}}, "shares_within_0.3_eV_of_the_valence_band_top_percent": {"Co 3d": 49, "O 2p": 46, "Sm 5d": 1, "Mn 3d": 1, "the rest": 2}, "shares_within_0.3_eV_of_the_conduction_band_bottom_percent": {"Mn 3d": 49, "O 2p": 37, "Sm 5d": 4, "Co 3d": 1, "the rest": 10}, "shares_of_the_highest_filled_state_percent": {"O 2p": 67, "Co 3d": 29, "Sm 5d": 1, "the rest": 3}, "shares_of_the_lowest_empty_state_percent": {"Mn 3d": 49, "O 2p": 34, "Sm 5d": 3, "Co 3d": 1, "the rest": 13}, "other_spins_edge_below_the_valence_band_top_eV": 0.03, "other_spins_edge_above_the_conduction_band_bottom_eV": 0.91, "top_and_bottom_have_opposite_spins": false}, "ground_state": {"method": "r²SCAN+U", "program": "our DFT code", "energy_above_hull_meV_per_atom": 0, "magnetic_order_without_4f_moments": "ferromagnetic"}, "notes_on_the_results": {"notes": ["The remaining notes are on the crystal's structure and ground state.", "The electrons with a U may settle in several states, and this is the lowest that a search found in this cell."]}, "run_times": {"this_property": ["Our DFT code, r²SCAN+U single point with density of states (20 atoms, 100 k-points, 880-point k-mesh for the density of states, spin-polarised): 1.8 min on 16 vCPUs (AMD EPYC)."]}}